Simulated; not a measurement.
{"step": "CCHCHCCC* → CCHCHC* + C2*", "face": "IrAl(110)", "about": "Part of a network of reactions for the thermal atomic layer deposition of IrAl on itself. The slab was cut from the crystal at rev-vdW-DF2's lattice (a = 3.006 Å), and is 6.5 Å thick, with its lowest 50% of atoms held and Al and Ir outermost. In rev-vdW-DF2 it had the lowest surface energy, by only 1 to 3%, of 8 endings of 5 low-index faces that aren't polar, each in its smallest cell, at chemical potentials midway between those of the film's equilibria with its two neighbouring solids. In rev-vdW-DF2's tests of this slab with Cl, CO and an adatom, a finer k-mesh than the energies' moved an energy of adsorption by up to 0.04 eV (2.2%), a wider cell (where the site was the same) by 0.02 eV (1.0%), and more held layers by 0.08 eV (4.1%), where the percentages are of those energies' mean size.", "method": "Plane-wave PAW DFT in our DFT code. rev-vdW-DF2 made the structures and vibrations, from starts that learned potentials proposed, and r²SCAN+rVV10, optB88-vdW and RPBE are single points on those structures. optB88-vdW is close kin to rev-vdW-DF2, so their agreement shows little, and RPBE has no dispersion, so it binds large fragments too weakly. A star marks what is adsorbed. Each fragment is alone in its cell on a clean face, where a film that grows is crowded and rough. Energies are electronic, with no zero-point energy unless they say so. The slab is Al32Ir32, with its lowest 32 atoms held, in a cell of 1.02 nm² by 22.5 Å, with a dipole correction. Its k-mesh is 2×2 shifted for structures and 3×3 for energies, which are extrapolated from a Gaussian smearing of 0.2 eV. Each energy had a search for lower electronic states. rev-vdW-DF2's also tested for a magnet, and the other methods have spin only where it found one. Wavenumbers are with the slab held still, so by the reduced mass the stretch of a bond to one of its atoms is too low, by up to about half where that atom is much the lighter. Reactants and products are each at their lowest found, and apart, from runs that aren't among those timed here. Atoms count as bonded within 1.22 times the sum of their covalent radii plus 0.1 Å, and hollows of different stacking aren't told apart.", "search": "The learned potential PET-MAD began 18 scans and 40 guesses with the bonds half made, and refined the lowest, which it also tried at 24 other places. Another learned potential climbed from 32 copies of the lowest tops. DFT tried 4 of the lowest paths, and a lower one may exist. Moves between sites and conformers are taken to be faster than the step. One calculator jumped between all these structures, which is the likely cause of any warning on its trajectory's energy.", "known_errors": ["Against 15 barriers of small molecules on Ru, Rh, Ir and NiAl, derived from measurements (three are those of functionals that match molecular beams, one of them RPBE), the mean absolute error was 0.41 eV (46% of the mean size) in rev-vdW-DF2, 0.50 (55%) in r²SCAN+rVV10, 0.35 (39%) in optB88-vdW and 0.16 (18%) in RPBE. On average rev-vdW-DF2 put the 7 from the gas 0.56 eV (77%) too low, the 5 splittings on the surface 0.29 eV (31%) too low and the 3 recombinations 0.28 eV (22%) too high. In rev-vdW-DF2, 29 differences between them of over 0.2 eV (0.87 on average) were 58% off, and 86% had the right sign. So rev-vdW-DF2 missed our pass mark (0.2 eV and 25%, with differences under 50% off and 85% right in sign). RPBE met it. Trends between faces are barely tested. No measured case had a halogen, a precursor or a large ligand, or was on Mo or a silicide.", "A random 162 steps were searched again on PET-MAD alone, about three times as hard and from another seed. In rev-vdW-DF2 its top was over 0.1 eV lower (about 14% of a typical barrier) in 24, and that much higher in 11. Only 10 of the lower ones were converged saddles that lead to the products, and those were at most 0.5 eV lower.", "As a test of the program alone, VASP made r²SCAN+rVV10 single points on the same structures for 1099 steps of smaller fragments without spin. Its barriers differed from our DFT code's by a mean 0.004 eV (0.6% of their mean size), and by at most 0.03."], "outcome": "The top is a saddle that was converged on DFT's forces, with a negative curvature along its mode. DFT relaxations from its two sides gave the structures before and after it. Those could stop at 0.05 eV/Å, so either may be a shelf and no true minimum.", "top_above_the_reactants_eV": {"rev-vdW-DF2": 1.67, "r²SCAN+rVV10": 1.75, "optB88-vdW": 1.81, "RPBE": 1.77, "range": "0.14 eV, 8% of their mean size (0.14 eV without RPBE)"}, "reaction_energy_eV": {"rev-vdW-DF2": 0.13, "r²SCAN+rVV10": 0.07, "optB88-vdW": 0.24, "RPBE": 0.26, "range": "0.19 eV, 109% of their mean size (0.17 eV without RPBE)", "signs": "agree"}, "rates": {"about": "By transition-state theory, at kT/h over the highest in free energy of the top and the two sides, with no tunnelling, diffusion or count of equivalent paths. Where two fragments meet, a constant is per site, and is to be multiplied by both coverages. The adsorbate's atoms vibrate harmonically on a rigid slab, with imaginary modes and those under 50 cm⁻¹ raised to that, which understates the entropy of what is loosely bound.", "°C": [200, 300, 400], "forward": {"rev-vdW-DF2_zero_point_change_to_the_top_eV": -0.08, "rev-vdW-DF2_prefactor_over_the_top_at_300_°C_per_s": "6.4e+12", "log10_rate_constant_per_s": {"rev-vdW-DF2": [-4.3, -1.2, 0.9], "r²SCAN+rVV10": [-5.1, -1.9, 0.3], "optB88-vdW": [-5.8, -2.5, -0.2], "RPBE": [-5.3, -2.1, 0.1], "range": [1.5, 1.3, 1.1], "range_without_RPBE": [1.5, 1.3, 1.1]}}, "backward": {"rev-vdW-DF2_zero_point_change_to_the_top_eV": -0.04, "rev-vdW-DF2_prefactor_over_the_top_at_300_°C_per_s": "1.1e+13", "log10_rate_constant_per_s": {"rev-vdW-DF2": [-3.0, -0.2, 1.8], "r²SCAN+rVV10": [-4.5, -1.4, 0.8], "optB88-vdW": [-3.4, -0.5, 1.6], "RPBE": [-2.8, 0.0, 2.0], "range": [1.7, 1.4, 1.2], "range_without_RPBE": [1.5, 1.2, 1.0]}}}, "in_rev-vdW-DF2": {"apart": {"CCHCHCCC*": "C to 2 Al and 1 Ir; C to 2 Al; C to 1 Ir; C to 2 Al and 2 Ir", "CCHCHC*": "C to 1 Al and 2 Ir (×2)", "C2*": "C to 2 Al and 1 Ir (×2)"}, "along_the_path": {"before": {"eV_against_the_top_on_the_structures_mesh": -1.11, "parting_C2–C3_Å": 1.45, "bonded": "C to 2 Al and 1 Ir; C to 1 Al and 1 Ir (×2); C to 1 Al and 2 Ir"}, "top": {"eV_against_the_top_on_the_structures_mesh": 0.0, "parting_C2–C3_Å": 1.89, "bonded": "C to 2 Al and 1 Ir (×2); C to 1 Al and 2 Ir (×2)"}, "after": {"eV_against_the_top_on_the_structures_mesh": -1.05, "parting_C2–C3_Å": 2.85, "bonded": "C to 2 Al and 1 Ir (×2); C to 1 Al and 2 Ir (×2)"}}, "at_the_top": {"bonds_to_the_slab_Å": {"C1–Ir(s)": [2.0], "C1–Al(s)": [2.16, 2.17], "C2–Ir(s)": [2.06], "C2–Al(s)": [2.23, 2.29], "C3–Ir(s)": [2.06, 2.18], "C3–Al(s)": [2.28], "C8–Ir(s)": [2.04, 2.09], "C8–Al(s)": [2.14]}, "own_bonds_Å": {"C1–C2": 1.3, "C2–C3": 1.89, "C3–C4": 1.4, "C4–H5": 1.09, "C4–C6": 1.43, "C6–H7": 1.1, "C6–C8": 1.39}, "bader_charge_e": -2.37, "bader_charges_e": {"C1": -0.71, "C2": -0.56, "C3": -0.51, "C4": 0.03, "H5": 0.06, "C6": -0.01, "H7": 0.06, "C8": -0.73}, "work_function_eV": {"clean": 5.22, "with_it": 4.72}, "d_band_centre_of_the_bonded_atoms_when_clean_eV": -1.69, "largest_move_of_a_slab_atom_Å": 0.32, "wavenumbers_cm-1": "368i 113 241 259 347 383 406 414 437 447 475 513 540 752 758 864 1043 1173 1220 1326 1417 1576 3044 3078", "structure_Å": "C1 0.00 0.00 1.11; C2 0.99 -0.84 1.23; C3 0.86 -2.73 1.31; C4 0.27 -3.09 2.51; H5 0.33 -2.49 3.42; C6 -0.55 -4.26 2.44; H7 -1.11 -4.61 3.32; C8 -0.64 -4.90 1.21; Al(s) -0.54 -1.67 -0.16; Al(s) 1.52 0.94 -0.10; Ir(s) -1.25 0.89 -0.18; Ir(s) 2.33 -1.78 -0.01; Ir(s) 0.68 -4.11 -0.21; Al(s) -2.21 -4.01 0.05; Ir(s) -1.05 -6.40 -0.12"}}, "run_times": ["a search for a fragment's poses with the learned potential PET-MAD (72 atoms): 455 s on 16 vCPUs (Intel Xeon).", "a search for a step's saddles with the learned potential PET-MAD (72 atoms): 392 s on 16 vCPUs (AMD EPYC).", "rev-vdW-DF2 search for a saddle and its ends in our DFT code, with the learned potential PET-MAD choosing the steps, 2 runs (72 atoms): 548 to 628 s each on 16 vCPUs (AMD EPYC, Intel Xeon).", "rev-vdW-DF2 relaxation of a slab in our DFT code (64 atoms): 18 s on 16 vCPUs (AMD EPYC).", "rev-vdW-DF2 single point on a slab in our DFT code, with a search for lower electronic states, 3 runs (64 to 72 atoms): 18 to 228 s each on 16 vCPUs (AMD EPYC, Intel Xeon).", "r²SCAN+rVV10 single point on a slab in our DFT code, with a search for lower electronic states, 2 runs (64 to 72 atoms): 67 to 280 s each on 16 vCPUs (AMD EPYC, Intel Xeon).", "optB88-vdW single point on a slab in our DFT code, with a search for lower electronic states, 2 runs (64 to 72 atoms): 24 to 57 s each on 16 vCPUs (AMD EPYC, Intel Xeon).", "RPBE single point on a slab in our DFT code, with a search for lower electronic states, 2 runs (64 to 72 atoms): 18 to 35 s each on 16 vCPUs (AMD EPYC).", "searches for saddles and their ends with a learned potential, and not DFT (72 atoms): 28 s on one shared H100.", "rev-vdW-DF2 force constants of an adsorbate by finite differences in our DFT code, 2 runs (72 atoms): 227 to 756 s each on 16 vCPUs (AMD EPYC, Intel Xeon)."]}